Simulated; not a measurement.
{"formula": "K2RaAm2O7", "space_group": "I4/mmm", "property": "orbital make-up of the electronic states", "method": {"name": "r²SCAN, with Löwdin's projections of the states", "program": "our DFT code", "known_error": "In our tests on 61 crystals, our DFT code and VASP agreed within 0.05 eV on a centre and 1 point on a share nine times in ten, but another choice of orbitals often changes a share by 10 to 60% of itself, and typically moves a centre by 0.1 eV, or by 0.3 for an early metal's d and 0.7 for a metal's p."}, "notes": ["Our DFT code projects the states on free atoms' orbitals, made orthogonal by Löwdin's method, and our own script averages over energy, so counts and shares are approximate.", "A shell's centre is the mean energy of the middle 80% of its filled states, over all its element's atoms, and its marks are the means around their 10% and 90% points. Its count includes its share of the bonds, so a formally empty shell has one too.", "What a shell has below the lowest energy that is counted, as in the 2s bands of N, O and F, is left out, so its count can be short.", "Energies are from the valence-band top, and states are counted down to −12 eV, or −17 for K 3p. A shell may have gaps between its marks, so its centre is a mean and needn't be a level. Weight in a distant band can pull a mark far out, and the centre too.", "In reality the 5f states of Am are much changed by spin–orbit coupling and by correlation, which are left out, so their figures are only a rough guide.", "The shares of the highest filled and the lowest empty state are means over any states that are degenerate with them. Those within 0.3 eV can differ, since a flatter band nearby can outweigh that state.", "The rest of the states lies in shells that aren't named, such as most elements' outer s, or in no orbital, as between the atoms. Most metals' empty p shells aren't projected on, so their neighbours' counts and shares take in part of that weight.", "The empty d shell of Ra is projected on for the shares, and not for the counts.", "The d shells of Ra and Am are wide enough to take in part of the neighbours' states, so their weight in the filled states can be too high.", "The remaining notes are on the crystal's structure and ground state.", "Nearly all the compounds of Am and Ra from which the hull is built are copies of like elements' compounds, so a missing competing phase is likelier than usual.", "A partly filled 5f shell has several states in r²SCAN, and a calculation can end in one that is up to 0.1 eV per atom above the lowest, with another gap and another ranking of the magnetic orders. In our tests against measurement, r²SCAN bound trivalent americium too weakly, by about 0.8 eV for each Am atom, and tetravalent by 0.4. So it can make americium divalent where it really isn't.", "r²SCAN puts the filled 5f levels of americium too high and the empty ones too low, so the real gap may be much wider than r²SCAN's, as it was by 1.5 to 2 eV in our tests of three dioxides.", "With spin–orbit coupling a gap in r²SCAN is usually too narrow, so it needn't be nearer the real one than the gap without.", "r²SCAN can choose the wrong magnetic order, or give one to a crystal that really has none."], "caution": "The crystal's structure or ground state is in some doubt; see the notes after the results.", "values": {"filled_shells": {"K 3p": {"electrons_per_atom": 6.0, "centre_eV": -12.46, "lower_mark_eV": -12.5, "upper_mark_eV": -12.4}, "Am 6d": {"electrons_per_atom": 1.6, "centre_eV": -3.21, "lower_mark_eV": -5.4, "upper_mark_eV": -2.0}, "Am 5f": {"electrons_per_atom": 5.8, "centre_eV": -1.36, "lower_mark_eV": -2.9, "upper_mark_eV": -0.2}, "O 2p": {"electrons_per_atom": 4.8, "centre_eV": -2.32, "lower_mark_eV": -3.8, "upper_mark_eV": -0.9}}, "shares_within_0.3_eV_of_the_valence_band_top_percent": {"Am 5f": 58, "O 2p": 37, "Am 6d": 2, "Ra 6d": 1, "the rest": 2}, "shares_within_0.3_eV_of_the_conduction_band_bottom_percent": {"Am 5f": 69, "O 2p": 25, "Am 6d": 1, "the rest": 5}, "shares_of_the_highest_filled_state_percent": {"Am 5f": 53, "O 2p": 44, "Am 6d": 1, "the rest": 2}, "shares_of_the_lowest_empty_state_percent": {"Am 5f": 71, "O 2p": 22, "Am 6d": 1, "the rest": 5}}, "structure": {"cell": {"a": 4.337, "c": 21.927}, "sites": [["K", "4e", 0, 0, 0.1908], ["Ra", "2a", 0, 0, 0], ["Am", "4e", 0, 0, 0.4003], ["O", "2b", 0, 0, 0.5], ["O", "4e", 0, 0, 0.3114], ["O", "8g", 0, 0.5, 0.0936]], "relaxed_in": "r²SCAN", "starting_structure": "a guess, made by putting other elements into another crystal's structure, with its cell estimated from like compounds, by learned potentials and a fit to DFT's volumes"}, "ground_state": {"method": "r²SCAN", "program": "our DFT code", "energy_above_hull_meV_per_atom": 0, "magnetic_order": "antiferromagnetic"}, "notes_on_the_results": {"notes": ["The highest energy at which K 3p holds most of the states is −12.37 eV, and the next band begins 2.30 eV above that.", "The remaining notes are on the crystal's structure and ground state.", "The ground state's moments on americium are the spins alone, without the orbital moments that spin–orbit coupling brings. The real moments on americium, and their order, may be quite different, or they may vanish."]}, "run_times": {"this_property": ["Our DFT code, r²SCAN single point with density of states, 2 runs (24 atoms, 100 k-points, 900-point k-mesh for the density of states, spin-polarised): 2.9 to 3.0 min each on 16 vCPUs (Intel Xeon).", "Of these, the runs added for the analysis of the shells (methods run: r²SCAN) used 49 vCPU-minutes.", "Of these, the runs added for the analysis of the band edges (methods run: r²SCAN) used 47 vCPU-minutes.", "A calculation may also rest on runs that weren't added for it."]}}